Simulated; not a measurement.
{"reaction": "BiMe2(OMe) → BiMe2 + OMe", "what": "Loss of OMe from methoxodimethylbismuth as a radical, in the gas", "ligands": {"Me": "methyl", "OMe": "methoxo"}, "about": "Each species is calculated as one uncharged molecule in vacuum, in its lowest form found, whatever its form in a real solid, liquid or vapour. Molecules are chosen to fill series, and some have never been made.", "series": ["Loss of OMe from MMe2(OMe) as a radical, in the gas", "Loss of X from BiMe2X as a radical, in the gas", "Loss of OMe from Bi(OMe)Z2 as a radical, in the gas"], "method": {"program": "The DFT code, in Gaussian basis sets, with all electrons and scalar relativity (X2C).", "structures": "Shapes, conformers and spins were searched with the learned potential OrbMol-v2. The lowest few of each spin were then relaxed in PBE0-D3(BJ), which also gave the harmonic vibrations. That used x2c-TZVPPall on C and H, and the energies' basis on other atoms.", "energies": "Single points on those structures, each with a search for lower electronic states, in x2c-TZVPPall (quadruple zeta from K on) with added diffuse functions, and with no counterpoise correction. Open shells are unrestricted, and so is a singlet where that lowers it. Each species has the spin that is lowest in ωB97M-V, which is the main method. ωB97M(2) is a double hybrid.", "CCSD(T)": "On restricted Hartree–Fock orbitals, in x2c-TZVPPall, plus MP2's change on going to x2c-QZVPPall with added diffuse functions. Hf to Hg instead have cc-pwCVTZ-PP and cc-pwCVQZ-PP, with core potentials. The valence is correlated, with any shells just under it, and the rest is frozen. It isn't extrapolated to a complete basis.", "thermal_terms": "An ideal gas at 1 bar, of rigid rotors with PBE0-D3(BJ)'s unscaled harmonic vibrations. The entropy of modes under about 100 cm⁻¹ is damped by Grimme's formula. Only one conformer counts, so entropies and free energies of floppy molecules are rough. All the methods share these terms, and the spin–orbit shift.", "charges_and_bond_orders": "Intrinsic charges and spin populations come from the DFT code's own form of intrinsic atomic orbitals, and bond orders are Wiberg–Mayer indices in similar orbitals.", "spin_orbit_coupling": "Its shift is that of self-consistent two-component PBE0, in a triple-zeta basis with spin–orbit core potentials on heavy atoms. A light degenerate radical has its first-order lowering instead, and a free F, Cl or Br atom has its hydride's shift plus that lowering (an atom's from the DFT code's built-in PBE atom)."}, "check_against_measurements": "This reaction counts as unchecked, as the check had too few cases like it. On 36 measured main-group bond enthalpies (nearly all to H, halogens or alkyls, and none of them to Ga or In), ωB97M-V is off by a mean of 10 kJ/mol (3.1%), and passes the marks that were set beforehand.", "check_of_the_search": "Of 139 random reactions that were searched again, with 2.5 times the effort and other random starts, 0 of 263 species and 2 of 32 saddles came out over 4 kJ/mol lower. The largest fall in a barrier was 41 kJ/mol (13%). The reaction enthalpies moved by a mean of 0.1 kJ/mol (0.04%). That leaves out 1 whose repeat hadn't ended.", "products_less_reactants": {"enthalpy_at_298_K_kJ_per_mol": {"ωB97M-V": 243.9, "PBE0-D3(BJ)": 234.6, "r²SCAN-D4": 233.2, "ωB97M(2)": 254.9, "CCSD(T)": 254.6}, "agreement": "The 5 values agree on its sign. They span 22 kJ/mol, or 9% of ωB97M-V's.", "its_parts_kJ_per_mol": {"ωB97M-V electronic energy": 267.1, "spin–orbit shift": -11.1, "PBE0-D3(BJ) zero-point energy": -13.8, "heating to 298 K": 1.7}, "PBE0-D3(BJ)_entropy_at_298_K_J_per_mol_K": 163, "ωB97M-V_Gibbs_energy_at_1_bar_kJ_per_mol": {"298 K": 195, "500 K": 161, "700 K": 127}, "D3(BJ)_dispersion's_part_of_PBE0's_value_kJ_per_mol": 10.2}, "the_broken_bond_in_PBE0-D3(BJ)": {"ligand": "OMe", "distances_Å": {"Bi–O": 2.079}, "bond_order": 0.73, "relaxed_force_constant_N_per_m": 253, "ligand's_intrinsic_charge_e": -0.49, "ligand's_Bader_charge_e": -0.61, "electronic_energy_to_part_the_unrelaxed_fragments_kJ_per_mol": 263, "their_relaxation_afterwards_kJ_per_mol": {"the rest": -2, "the ligand": -4}}, "ceilings_on_the_rate": {"method": "A rough ceiling, as no path was searched: the equilibrium constant, times the rate at which the two products would rejoin if every collision of hard spheres 5 Å across did so, and at most kT/h. A barrier to rejoining, a change of spin or the need to line up makes the real rate lower, perhaps by powers of ten. It's the forward rate alone, in the high-pressure limit, so a small molecule at a reactor's pressure can be far slower, and a surface far faster. The rates aren't checked against measurements, and an error of 10 kJ/mol changes one 8-fold at 300 °C. The methods share their entropies, whose error can be tenfold too, and isn't in the spread.", "200 °C": {"log10_of_the_rate_per_s": {"ωB97M-V": -8.4, "PBE0-D3(BJ)": -7.4, "r²SCAN-D4": -7.2, "ωB97M(2)": -9.6, "CCSD(T)": -9.6}, "spread_across_methods_in_powers_of_ten": 2.4, "in_ωB97M-V": {"set_by": "the products' parting", "ΔH_kJ_per_mol": 242, "log10_of_the_prefactor_of_exp(−ΔH/RT)_per_s": 18.4}}, "300 °C": {"log10_of_the_rate_per_s": {"ωB97M-V": -3.7, "PBE0-D3(BJ)": -2.9, "r²SCAN-D4": -2.7, "ωB97M(2)": -4.7, "CCSD(T)": -4.7}, "spread_across_methods_in_powers_of_ten": 2.0, "in_ωB97M-V": {"set_by": "the products' parting", "ΔH_kJ_per_mol": 241, "log10_of_the_prefactor_of_exp(−ΔH/RT)_per_s": 18.3}}, "400 °C": {"log10_of_the_rate_per_s": {"ωB97M-V": -0.4, "PBE0-D3(BJ)": 0.3, "r²SCAN-D4": 0.4, "ωB97M(2)": -1.3, "CCSD(T)": -1.3}, "spread_across_methods_in_powers_of_ten": 1.7, "in_ωB97M-V": {"set_by": "the products' parting", "ΔH_kJ_per_mol": 240, "log10_of_the_prefactor_of_exp(−ΔH/RT)_per_s": 18.2}}}, "species": [{"species": "BiMe2(OMe)", "name": "methoxodimethylbismuth", "formula": "C3H9BiO", "spin": "singlet", "starts_relaxed": {"by the learned potential": 24, "by DFT, until clearly higher": 2}, "in_PBE0-D3(BJ)": {"bonds_to_the_centre": [{"ligand": "Me", "count": 2, "distances_Å": {"Bi–C": 2.249}, "bond_order": 0.93, "relaxed_force_constant_N_per_m": 180, "ligand's_intrinsic_charge_e": -0.25}, {"ligand": "OMe", "count": 1, "distances_Å": {"Bi–O": 2.079}, "bond_order": 0.73, "relaxed_force_constant_N_per_m": 253, "ligand's_intrinsic_charge_e": -0.49}], "angles_degrees": {"C–Bi–C": [93], "C–Bi–O": [96]}, "centre's_charge_e": {"intrinsic": 1.0, "Bader": 1.25}, "dipole_moment_D": 2.05, "highest_filled_level_eV": -7.05, "orbital_gap_eV": 6.38, "zero_point_energy_kJ_per_mol": 295.4, "entropy_at_298_K_J_per_mol_K": 403, "strongest_harmonic_infrared_bands_[cm⁻¹,km/mol]": [[474, 68], [1113, 152], [2979, 74], [3029, 47], [3067, 41]], "atoms_Å": "Bi 0.000 0.000 0.000; C -1.445 -1.089 1.336; H -0.994 -1.267 2.310; H -1.720 -2.035 0.872; H -2.337 -0.472 1.455; C 0.766 1.279 1.683; H 0.095 2.130 1.803; H 1.764 1.638 1.434; H 0.795 0.706 2.609; C 1.893 -1.973 1.311; O 1.515 -1.421 0.083; H 2.254 -1.218 2.023; H 2.712 -2.676 1.132; H 1.079 -2.529 1.795"}}, {"species": "BiMe2", "name": "dimethylbismuth", "formula": "C2H6Bi", "spin": "doublet", "⟨S²⟩_in_ωB97M-V": 0.753, "starts_relaxed": {"by the learned potential": 16, "by DFT, until clearly higher": 1}, "in_PBE0-D3(BJ)": {"bonds_to_the_centre": [{"ligand": "Me", "count": 2, "distances_Å": {"Bi–C": 2.253}, "bond_order": 0.97, "relaxed_force_constant_N_per_m": 180, "ligand's_intrinsic_charge_e": -0.23}], "angles_degrees": {"C–Bi–C": [92]}, "centre's_charge_e": {"intrinsic": 0.46, "Bader": 0.62}, "centre's_intrinsic_spin_population": 1.03, "dipole_moment_D": 0.12, "highest_filled_level_eV": -5.34, "orbital_gap_eV": 3.03, "zero_point_energy_kJ_per_mol": 186.1, "entropy_at_298_K_J_per_mol_K": 333, "strongest_harmonic_infrared_bands_[cm⁻¹,km/mol]": [[478, 44], [803, 18], [1453, 11], [3060, 27], [3169, 14]], "atoms_Å": "Bi 0.000 0.000 0.000; C 0.480 -0.952 -1.985; H -0.381 -0.852 -2.646; H 0.712 -2.006 -1.841; H 1.336 -0.442 -2.425; C -0.292 2.024 -0.948; H -1.078 1.960 -1.699; H 0.639 2.332 -1.423; H -0.571 2.747 -0.183"}}, {"species": "OMe", "name": "methoxyl radical", "formula": "CH3O", "smiles": "C[O]", "spin": "doublet", "⟨S²⟩_in_ωB97M-V": 0.754}], "run_times": ["search over shapes, conformers and spins, with the learned potential OrbMol-v2, 3 runs (5 to 14 atoms): 16 to 71 s each on 4 vCPUs (AMD EPYC).", "PBE0-D3(BJ) relaxations and vibrations, in the DFT code (14 atoms): 189 s on 8 vCPUs (AMD EPYC).", "single points in four functionals, with PBE0's charges and bond orders, in the DFT code (14 atoms): 112 s on 8 vCPUs (AMD EPYC).", "PBE0-D3(BJ) relaxations and vibrations, in the DFT code, 2 runs (5 to 9 atoms): 26 to 160 s each on 4 vCPUs (AMD EPYC).", "single points in four functionals, with PBE0's charges and bond orders, in the DFT code, 2 runs (5 to 9 atoms): 17 to 63 s each on 4 vCPUs (AMD EPYC).", "PBE0 single points without and with spin–orbit coupling, in the DFT code, 3 runs (5 to 14 atoms): 7 to 14 s each on 4 vCPUs (AMD EPYC).", "CCSD(T) in a triple-zeta basis, and MP2 in a quadruple-zeta one, in the DFT code, 2 runs (9 to 14 atoms): 61 to 101 s each on 16 vCPUs (AMD EPYC).", "CCSD(T) in a triple-zeta basis, and MP2 in a quadruple-zeta one, in the DFT code (5 atoms): 16 s on 4 vCPUs (AMD EPYC).", "PBE0-D3(BJ) single points of the two unrelaxed fragments, in the DFT code (9 atoms): 11 s on 4 vCPUs (AMD EPYC)."]}